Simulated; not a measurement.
{"property": "migration barrier of a dopant or an impurity", "host": "Sc2O3", "host_structure": "bixbyite", "guest": "Ag", "defect": "interstitial Ag", "charge": 1, "unpaired_electrons": 0, "choice_of_charge": "A rough first look in r²SCAN tried the charges +2, +1 and 0, and set aside 0, for which it had no lowest form that held its carriers. This one was taken as the lowest of the rest over part of the gap. It needn't be the stable one at a given Fermi level.", "definition": "The highest point of the lowest path that was found on which the guest can travel without end in at least one direction, counted from the defect's lowest form (a form is a relaxed local minimum), at a fixed charge and spin. As for diffusion in equilibrium, the path needn't pass through that form, though a guest that starts there has to get out of it first. The guest may take a host atom's site while that atom stays beside it (within 3.3 Å for the lowest form, unless the path has a lower one, and about 4.7 Å on the way, or 0.3 Å more in the larger cell). It leaves out the energy to form the defect, and any trapping at others.", "method": "Plane-wave PAW DFT in our DFT code, on the host's r²SCAN lattice, with the supercell fixed and all atoms free. Forms were relaxed from many starts and joined by climbing-image elastic bands, in r²SCAN at 420 eV, in 80 sites with one mean-value k-point. The search then went on from its low forms and hops in 320 sites with the Γ point. In all it took 96 relaxations and 43 bands in r²SCAN. r²SCAN's barrier is from single points on the deciding structures, at 520 eV with one mean-value k-point. HSE06's adds to each of those the change from r²SCAN to HSE06 in the 80-site cell, where both relaxed the forms and the bands. HSE06 had no search of its own. The barrier has no spin polarisation. Single points at 420 eV, with the searches' k-points, then tested the lowest form and the highest saddle against r²SCAN's triplet and, if that lay under 2.5 eV above, against a start with opposite spins. Warnings about magnetism can come from those. A charged cell has a uniform background, and no correction, which would nearly cancel in a barrier. There is no zero-point, thermal, spin–orbit or added dispersion term.", "known_errors": "Against measured barriers of interstitials, r²SCAN missed 13 in covalent semiconductors, mostly silicon, by 0.11 eV on average (at worst 0.75 too low); 5 of H, Li and He in TiO₂, SnO₂ and In₂O₃ by 0.42 eV on average (at worst 1.15 too low); and 10 loosely measured ones, most in nitrides, by 0.43 eV on average (at worst 1.15 too low). HSE06 did about as well. None was of a halogen or in HfO₂, ZrO₂ or Al₂O₃, and a measured barrier can include trapping or be along a harder direction. The search can miss a lower form or path. A second one, with other random starts and twice the effort, moved 3 of 97 barriers by over 0.1 eV. VASP, on the same structures, came within 0.02 eV of 18 r²SCAN barriers of closed-shell defects in hosts with a gap, on average, and 0.11 at worst.", "migration_barrier_eV": {"r2SCAN": 1.29, "HSE06": 1.24}, "r2SCAN_barrier_is_for_travel": "in all three dimensions", "directions": {"about": "These are r²SCAN's as relaxed, and those by extent count from form A. Directions and planes are in the conventional cell, and stand for their equivalents, which together may span more dimensions than one path does. All but the lowest had a lighter search, and so are upper bounds.", "r2SCAN_barriers_by_extent_of_travel_eV": {"in all three dimensions": 1.29}}, "path": {"about": "Structures and energies here are r²SCAN's as relaxed, before the final single points, and energies count from form A. A letter stands for all of a form's copies by symmetry, and a hop may be taken either way. Up to five of the lowest forms are listed, with those on the path. Other atoms than those named may lie well off their sites.", "forms": {"A": {"r2SCAN_energy_eV": 0.0, "is": "Ag between the sites. Nearest to the guest are 6 O at 2.30 to 2.35 Å and 4 Sc at 2.53 to 2.60 Å."}, "B": {"r2SCAN_energy_eV": 0.1, "is": "Ag between the sites, with a displaced Sc atom 2.8 Å from it. Nearest to the guest are 3 O at 2.19 Å."}, "C": {"r2SCAN_energy_eV": 1.07, "is": "Ag 0.9 Å from a site of Sc, with a displaced Sc atom 2.6 Å from it. Nearest to the guest are 5 O at 2.10 to 2.58 Å and 1 Sc at 2.62 Å."}}, "hops": [{"hop": 1, "between": ["A", "A"], "largest_moves": "Ag by 3.5 Å", "r2SCAN_energies_along_it_eV": [0.0, 0.15, 0.34, 0.7, 1.14, 1.29, 1.14, 0.71, 0.34, 0.15, 0.0], "is_the_highest": true}], "a_sequence_of_hops_that_repeats": [1], "at_the_highest_saddle": "Nearest to the guest are 2 O at 2.03 Å, 2 O at 2.25 Å and 1 Sc at 2.54 Å."}, "r2SCAN_as_relaxed_by_sites_in_the_supercell_eV": {"80": 1.28, "320": 1.29, "80, for the larger cell's form and saddle": 1.28}, "structures": {"about": "The cells are the host's r²SCAN ones. The atoms are those within 4.5 Å of the guest, in Å from it, as r²SCAN relaxed them. The saddle needn't lie beside the lowest form.", "space_group": "Ia-3 (206)", "conventional_cell_ang": [[9.835, 0.0, 0.0], [0.0, 9.835, 0.0], [0.0, 0.0, 9.835]], "supercell_ang": [[-9.835, 9.835, 9.835], [9.835, -9.835, 9.835], [9.835, 9.835, -9.835]], "lowest_form": ["Ag 0.00 0.00 0.00", "O -0.48 -0.02 -2.25", "O 2.25 -0.48 0.02", "O -0.02 2.25 0.48", "O -2.35 -0.04 -0.06", "O -0.04 0.06 2.35", "O 0.06 -2.35 0.04", "Sc -1.51 1.61 -1.25", "Sc 1.25 -1.51 -1.61", "Sc 1.61 1.25 1.51", "Sc -1.50 -1.50 1.50", "O 0.00 2.66 -2.27", "O 2.27 -0.01 -2.66", "O 2.66 2.27 0.01", "Sc 0.74 1.11 -3.58", "Sc 3.58 0.74 -1.11", "Sc 1.12 3.58 -0.74", "O -0.02 -2.76 -2.67", "O -2.76 2.67 0.02", "O 2.67 -0.02 2.76", "O -2.65 -2.76 0.41", "O -2.76 -0.41 2.65", "O -0.41 -2.65 2.76", "Sc -1.33 -3.46 -1.12", "Sc -3.46 1.12 1.33", "Sc 1.12 -1.33 3.46", "Sc -1.36 -1.35 -3.59", "Sc -1.34 3.59 1.36", "Sc 3.60 -1.36 1.35", "Sc -3.82 -1.35 -0.78", "Sc 0.78 -3.82 1.35", "Sc -1.35 0.78 3.82", "O -2.72 -2.29 -2.28", "O -2.29 2.28 2.72", "O 2.28 -2.72 2.29", "O -2.70 2.25 -2.71", "O 2.71 -2.70 -2.25", "O 2.25 2.71 2.70"], "highest_saddle": ["Ag 0.00 0.00 0.00", "O -1.09 1.22 -1.21", "O 1.09 1.22 1.21", "O -1.46 -1.24 1.19", "O 1.46 -1.24 -1.19", "Sc 0.00 -2.54 0.00", "O -1.30 -1.64 -1.54", "O 1.30 -1.64 1.54", "Sc 2.63 -0.25 0.40", "Sc -2.63 -0.25 -0.40", "Sc -0.05 -0.28 -2.65", "Sc 0.05 -0.28 2.65", "Sc 0.00 2.75 0.00", "O 3.54 0.70 -1.14", "O -3.54 0.70 1.14", "O 1.27 1.14 -3.40", "O -1.27 1.14 3.40", "O 1.29 3.32 -1.52", "O -1.29 3.32 1.52", "Sc -2.15 2.28 -2.52", "Sc 2.15 2.28 2.52", "O -1.42 0.71 -3.81", "O 1.42 0.71 3.81", "O 3.70 1.16 1.56", "O -3.70 1.16 -1.56", "O 0.95 -3.93 -1.08", "O -0.95 -3.93 1.08", "O 1.39 3.83 1.18", "O -1.39 3.83 -1.18", "Sc 2.13 -2.72 -2.47", "Sc -2.13 -2.72 2.47", "O 0.94 -1.54 -3.90", "O -0.95 -1.54 3.90", "Sc 2.80 2.22 -2.45", "Sc -2.80 2.22 2.45", "O -4.03 -1.54 -1.10", "O 4.03 -1.54 1.10"]}, "warnings_in_any_run_including_those_set_aside": {"cutoff_below_recommended": "The cutoff of 420 eV is below the recommended 500 eV.", "changed_orbitals": "An atom's p, d or f electrons moved to other orbitals or atoms between two SCF runs.", "neb_end_point": "The last end point is at least 1.151 eV higher than another geometry on the same side of the energy maximum, so the barrier from this end point is underestimated."}, "run_times": ["a first look at one charge, with several r²SCAN relaxations side by side, in our DFT code (81 atoms): 302 s on 16 vCPUs (AMD EPYC).", "a stretch of the search, which is many r²SCAN relaxations and elastic bands, in our DFT code, 2 runs (81 to 321 atoms): 2,054 to 4,598 s each on 16 vCPUs (AMD EPYC).", "r²SCAN single point, in our DFT code, 2 runs (81 atoms): 18 to 25 s each on 16 vCPUs (AMD EPYC).", "r²SCAN single point, at the higher cutoff and on the finer mesh, in our DFT code, 3 runs (321 atoms): 155 to 165 s each on 16 vCPUs (AMD EPYC).", "relaxations in r²SCAN and then in HSE06, in our DFT code, 2 runs (81 atoms): 71 to 74 s each on 16 vCPUs (AMD EPYC).", "elastic bands in r²SCAN and then in HSE06, with their ends' relaxations, in our DFT code (81 atoms): 398 s on 16 vCPUs (AMD EPYC).", "HSE06 single point, in our DFT code (81 atoms): 49 s on 16 vCPUs (AMD EPYC).", "r²SCAN single points that test a closed shell against spin-polarised states, in our DFT code, 3 runs (81 to 321 atoms): 52 to 395 s each on 16 vCPUs (AMD EPYC)."]}